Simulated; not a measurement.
{"what": "The least recoil energy that knocks F off a surface, as in sputtering and in the ion step of plasma atomic layer etching", "surface": "Si(111), with one Cl on each top Si atom, then modified (Cl replaced by F: 9 in the cell, or 7.8 per nm²)", "kick": "It's given to the F atom, along the outward normal.", "series": "Other records change the material, its ending, the modifier, its coverage, the kicked atoms or the angle.", "method": "Born–Oppenheimer molecular dynamics in plane-wave PAW DFT, with r²SCAN in VASP, a cutoff of 400 eV and no dipole correction. It has a shifted 2×2 mesh, Gaussian smearing of 0.08 eV, whose free energy it follows, and the PAW files F, H and Si.", "search": "The kicked atoms are given one common velocity, and the rest start still, at 0 K. Velocity Verlet moves them on VASP's forces, with no thermostat and a time step that keeps each move under about 0.1 Å. As bonds stretch, the electrons are solved again from spin-polarised starts, and a lower state is taken. A trial near the threshold then goes back to about where that state became the lower. The energy that it still gains is added to the outward motion of the kicked atoms and their ligands. A trial ends once the leading atom has turned back, or has come clear, with whatever it carries, by 2.5 Å more than the covalent radii's sum and at least 4 Å, or by 0.8 Å less once it's over the whole slab and pulled by under 0.2 eV/Å. One that does neither in 1.6 ps or 700 steps, or that nears the slab's next image, counts as not leaving. One that is clear counts as leaving if it has energy to spare. That is its kinetic energy along the normal, less the binding that remains and the numerical drift of the total energy, of which a hot molecule, or one with atoms that weren't kicked, is charged only its rise's share. The binding comes from the slab and the fragment calculated apart, each neutral and as it stands. Kicks are tried until one that takes it off and one that doesn't lie within 6%. That assumes that a stronger kick never does less, which can fail where the atom runs into others or can take them with it. Where that seemed likely, a weaker kick was tried too.", "limits": "This is one site and one direction, and counts only the first flight. What leaves is taken to be neutral, and the electrons stay in their lowest state that was found. Their total spin is free to change, which a real flight may be too quick for, and would then cost more. There are no vibrations, which would spread the threshold, and no spin–orbit coupling, which would lower it for a heavy open-shell atom. It isn't the ion energy at which sputtering begins, since an ion passes on only part of its energy, and that has to be turned outwards.", "check_against_measurements": "Three thresholds in r²SCAN were checked against electron-beam damage. A threshold's largest part is the energy to free an atom, which was checked by 24 elements' cohesive energies, without zero-point or spin–orbit terms. In r²SCAN those are a mean of 0.36 eV (6%) off, and the differences between elements 0.51 eV (25%), of which 94% have the right sign. The three thresholds meet the marks that were set beforehand, but those differences miss theirs, of 20%, so a comparison between elemental solids is rough. Its bonds to other elements weren't checked.", "slab": "F₉H₉Si₅₄, over 115 Å². The slab was cut from the bulk crystal, with 3 bilayers and an H-capped back. The lowest bilayer and its H are held. The modified layer is the lowest, in r²SCAN+rVV10 in our DFT code, of those that learned potentials proposed after 17,169 trial structures. A plasma leaves a layer that is less ordered, and often thicker. Its lattice is r²SCAN+rVV10's, from our DFT code. Its free atoms were relaxed in r²SCAN in VASP, to a largest force of 0.03 eV/Å.", "threshold_in_r²SCAN": {"eV": 6.68, "between_eV": [6.39, 6.741], "found": "where the spare energy vanishes, by interpolation", "the_F_leaves_just_above_it_as": "F", "ratio_to_the_frozen_removal_energy": 1.17}, "the_kicked_atoms": {"about": "In r²SCAN, before the kick. Bonds are judged by distance, up to 1.25 times the covalent radii's sum, but none is counted between a compound's cations, and only one for an H on a non-metal. Bader's charges scatter by about 0.1 e between like atoms, and divide a bond between the host's own atoms unreliably.", "kicked_mass_Da": 19.0, "depth_of_the_F_under_the_highest_atom_Å": 0.0, "bonds_to_the_rest_Å": {"F–Si": [1.61]}, "Bader_charges_e": {"the_kicked_F": -0.84, "mean_of_the_atoms_that_hold_it": {"Si": 0.78}}, "the_slab's_gap_on_these_k_points_eV": 1.34}, "frozen_removal_energy": {"about": "The energy to take the kicked atoms far away with every atom frozen, theirs and the slab's, as single points on the r²SCAN structure. The slab and the free atoms are each neutral, and each the lowest that a few starting spins led to. The other methods start from r²SCAN's electronic states, and only rVV10 has long-range dispersion. Nothing relaxes, so it's more than a desorption energy.", "eV": {"r²SCAN": 5.72, "r²SCAN+rVV10": 5.77, "PBEsol": 6.1, "RPBE": 5.5, "HSE06": 5.6}, "the_methods": "agree that it costs energy", "spread_eV": 0.6, "spread_%_of_r²SCAN's": 10.4, "moments_in_r²SCAN_μB": {"free F": 1, "the slab that is left": 1.0}}, "trials_in_r²SCAN": [{"kick_eV": 6.39, "outcome": "F comes clear, but would fall back", "after_fs": 112, "steps_calculated": 52, "highest_rise_Å": 2.81, "kinetic_energy_along_the_normal_eV": 0.03, "binding_that_remains_eV": 0.37, "spare_eV": -0.36, "gained_by_changes_of_spin_state_eV": 0.01, "drift_of_the_total_energy_%_of_the_kick": 0.2}, {"kick_eV": 6.741, "outcome": "F leaves", "after_fs": 71, "steps_calculated": 37, "highest_rise_Å": 2.85, "kinetic_energy_along_the_normal_eV": 0.5, "binding_that_remains_eV": 0.39, "spare_eV": 0.08, "gained_by_changes_of_spin_state_eV": 0.04, "drift_of_the_total_energy_%_of_the_kick": 0.3}, {"kick_eV": 8.312, "outcome": "F leaves", "after_fs": 50, "steps_calculated": 38, "highest_rise_Å": 3.03, "kinetic_energy_along_the_normal_eV": 2.36, "binding_that_remains_eV": 0.33, "spare_eV": 2.02, "gained_by_changes_of_spin_state_eV": 0.02, "drift_of_the_total_energy_%_of_the_kick": 0.1}], "the_slowest_flight_that_left": {"about": "In r²SCAN, after the kick of 6.741 eV. The rise, the kinetic energy and the pull are along the normal, for the centre of mass of the kicked atoms with any ligands that hung on them, less any that have broken away. Their moment is that within the PAW spheres, which hold only part of it.", "columns": ["fs", "rise_Å", "kinetic_energy_eV", "the_cell's_potential_energy_eV", "pull_back_eV_per_Å", "moment_μB"], "rows": [[6.85, 0.53, 4.94, 1.76, 4.35, 0.0], [15.34, 1.06, 2.92, 3.55, 3.19, 0.0], [26.68, 1.59, 1.56, 4.78, 1.81, 0.41], [39.22, 2.03, 0.94, 5.5, 1.03, 0.55], [58.15, 2.54, 0.6, 5.93, 0.39, 0.58]], "hardest_pull_eV_per_Å": 4.35, "at_a_rise_of_Å": 0.45, "as_F_comes_clear": {"angle_from_the_normal_deg": 0, "kinetic_energy_of_its_sideways_motion_eV": 0.0, "kinetic_energy_of_the_slab_eV": 0.27, "largest_move_of_an_atom_of_the_slab_Å": 0.56}}, "least_energy_of_a_particle_that_could_give_the_kick": {"about": "By the kinematics of one elastic head-on collision, from the r²SCAN threshold. They hold only for one direct hit from behind the atom, as by an electron that has crossed a thin foil, and aren't thresholds for a plasma's ions.", "an_ion_eV": {"He": 11.6, "Ne": 6.68, "Ar": 7.64, "Kr": 11.1, "Xe": 15.1}, "an_electron_keV": 54.9}, "tests_of_the_method": {"The frozen removal energy in r²SCAN on a Γ-centred 3×3 mesh": {"eV": 5.72, "difference_eV": 0.0, "difference_%": 0.0}, "The frozen removal energy in r²SCAN with harder or semicore PAW files at 600 eV": {"eV": 5.73, "difference_eV": 0.01, "difference_%": 0.2}}, "structure": {"about": "In Å, with atoms counted from 0.", "cell": [[11.531, 0.0, 0.0], [-5.766, 9.986, 0.0], [0.0, 0.0, 24.1]], "symbols": ["Si", "Si", "Si", "Si", "Si", "Si", "Si", "Si", "Si", "Si", "Si", "Si", "Si", "Si", "Si", "Si", "Si", "Si", "H", "H", "H", "H", "H", "H", "H", "H", "H", "Si", "Si", "Si", "Si", "Si", "Si", "Si", "Si", "Si", "Si", "Si", "Si", "Si", "Si", "Si", "Si", "Si", "Si", "Si", "Si", "Si", "Si", "Si", "Si", "Si", "Si", "Si", "Si", "Si", "Si", "Si", "Si", "Si", "Si", "Si", "Si", "F", "F", "F", "F", "F", "F", "F", "F", "F"], "positions": [[1.922, 7.767, 3.495], [5.766, 1.11, 3.495], [3.844, 4.438, 3.495], [5.766, 7.767, 3.495], [9.609, 1.11, 3.495], [7.687, 4.438, 3.495], [-1.922, 7.767, 3.495], [1.922, 1.11, 3.495], [0.0, 4.438, 3.495], [0.0, 6.658, 4.28], [3.844, 0.0, 4.28], [1.922, 3.329, 4.28], [3.844, 6.658, 4.28], [7.687, 0.0, 4.28], [5.766, 3.329, 4.28], [-3.844, 6.658, 4.28], [0.0, 0.0, 4.28], [-1.922, 3.329, 4.28], [1.922, 7.767, 2.0], [5.765, 1.11, 2.0], [3.843, 4.438, 2.0], [5.765, 7.767, 2.0], [9.609, 1.11, 2.0], [7.687, 4.438, 2.0], [-1.922, 7.767, 2.0], [1.922, 1.11, 2.0], [0.0, 4.438, 2.0], [3.843, 6.659, 6.628], [7.686, 0.001, 6.628], [5.765, 3.33, 6.628], [-3.845, 6.659, 6.628], [-0.001, 0.001, 6.628], [-1.923, 3.33, 6.628], [-0.001, 6.658, 6.627], [3.843, 0.001, 6.628], [1.921, 3.33, 6.628], [1.922, 5.549, 7.412], [0.0, 8.878, 7.412], [3.843, 2.22, 7.412], [5.765, 5.549, 7.412], [3.843, 8.877, 7.412], [7.687, 2.22, 7.412], [-1.923, 5.549, 7.412], [-3.844, 8.877, 7.412], [0.0, 2.22, 7.412], [5.765, 5.548, 9.768], [3.843, 8.877, 9.767], [7.687, 2.219, 9.768], [-1.922, 5.548, 9.766], [-3.844, 8.877, 9.767], [0.0, 2.219, 9.767], [1.921, 5.548, 9.766], [0.0, 8.877, 9.766], [3.843, 2.219, 9.768], [3.843, 4.438, 10.521], [1.922, 7.767, 10.52], [5.765, 1.109, 10.521], [7.688, 4.439, 10.521], [5.765, 7.767, 10.52], [9.609, 1.11, 10.52], [0.0, 4.438, 10.52], [-1.922, 7.767, 10.52], [1.922, 1.11, 10.52], [7.687, 4.439, 12.131], [0.0, 4.439, 12.131], [-1.922, 7.768, 12.131], [-5.766, 7.768, 12.131], [1.921, 1.11, 12.131], [5.765, 1.111, 12.131], [1.922, 7.768, 12.131], [9.609, 1.11, 12.132], [3.844, 4.438, 12.131]], "held_atoms": [0, 1, 2, 3, 4, 5, 6, 7, 8, 9, 10, 11, 12, 13, 14, 15, 16, 17, 18, 19, 20, 21, 22, 23, 24, 25, 26], "kicked_atoms": [63], "direction_of_the_kick": [0, 0, 1], "moves_of_over_0.2_Å_by_the_end_of_the_trial_at_6.741_eV": {"Si 45": [0.13, -0.08, 0.21], "Si 47": [0.0, 0.15, 0.21], "Si 48": [-0.13, -0.07, 0.21], "Si 57": [0.0, 0.0, 0.56], "F 63": [0.0, 0.0, 2.85]}}, "run_times": ["r²SCAN relaxation in VASP (72 atoms): 271 s on 32 vCPUs (Intel Xeon).", "single point in VASP (r²SCAN), 9 runs (71 to 72 atoms): 76 to 937 s each on 32 vCPUs (AMD EPYC, Intel Xeon).", "single points of a free atom or molecule in VASP, in several spin states (r²SCAN), 2 runs (1 atoms): 45 to 84 s each on 16 vCPUs (AMD EPYC).", "a leg of a r²SCAN trajectory in VASP, 6 runs (72 atoms): 560 to 4,873 s each on 32 vCPUs (AMD EPYC, Intel Xeon).", "single points in VASP (r²SCAN, r²SCAN+rVV10, PBEsol, RPBE), 2 runs (71 to 72 atoms): 114 to 222 s each on 32 vCPUs (AMD EPYC).", "single points of a free atom or molecule in VASP, in several spin states (r²SCAN, r²SCAN+rVV10, PBEsol, RPBE) (1 atoms): 59 s on 16 vCPUs (AMD EPYC).", "r²SCAN single point in VASP, with Bader's charges by critic2 (72 atoms): 99 s on 32 vCPUs (AMD EPYC).", "single points in VASP (r²SCAN, HSE06), 2 runs (71 to 72 atoms): 856 to 1,836 s each on 32 vCPUs (AMD EPYC).", "single points of a free atom or molecule in VASP, in several spin states (r²SCAN, HSE06) (1 atoms): 47 s on 16 vCPUs (AMD EPYC)."]}